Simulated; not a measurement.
{"formula": "AuCrSnSe3", "space_group": "Cmcm", "property": "phonon spectrum", "method": {"name": "harmonic phonons by finite displacements in r²SCAN", "program": "The DFT code for the forces and phonopy 4.13 for the interpolation, with our own scripts for the force constants and sums", "known_error": "In our tests on crystals that r²SCAN makes magnetic metals, the highest optical frequency at Γ, without any longitudinal shift, was typically 4% from the measured one and at worst 19% (12 crystals), but it gave a stable ferromagnet (hcp Co) a large imaginary mode in two programs."}, "notes": ["The force constants are from frozen waves at 6 distinct wavevectors, on a superlattice that is at least 7 Å across. The softest waves were calculated again with more k-points.", "The electrons are smeared by 0.15 eV, which weakens any anomaly that comes from the Fermi surface.", "On a superlattice under 10 Å across the displacements may be off by 5% or more, since it has few of the long waves on which they rest.", "The sums over the modes are given whether or not the crystal survives to each temperature, and leave out anharmonicity, thermal expansion, the electrons' part and the spins' part.", "The k-points can move a metal's low modes far: in our tests a denser mesh raised one by half in one metal, and made a large imaginary one real in another.", "An instability that the Fermi surface causes between the calculated wavevectors could be missed, as could a weak one to a uniform strain.", "The Debye temperature is that of a Debye spectrum with the same mean frequency, and can lie far from the usual one, which rests on the sound waves.", "The dispersion's lines are in the reciprocal axes of the conventional cell, and run from Γ up to the wave that doubles the primitive cell. A point with * is interpolated, which is least sure for the lowest branches, and can make a real mode imaginary. On a superlattice under 10 Å across, a low mode with * can be off by half or more, as one was in our test of HfVGe.", "Wavevectors q are in the reciprocal axes of the conventional cell. After ≡ comes the shortest equivalent one.", "The values leave out spin–orbit coupling.", "The remaining notes are on the crystal's structure and ground state.", "Without a U, r²SCAN can turn an insulating sulfide or selenide with moments into a metal, as r²SCAN did GaV₄S₈ in our tests, though most such metals had no gap in HSE06 either.", "r²SCAN can give a metal moments that are too large, or that the real one lacks, and can choose the wrong order."], "caution": "Some of these results are doubtful; see the notes after them.", "values": {"has_imaginary_modes": false, "highest_frequency_cm-1": 261, "optical_frequencies_at_gamma_cm-1": [43, 43, 44, 50, 52, 54, 69, 74, 75, 88, 94, 97, 105, 118, 134, 134, 137, 139, 147, 150, 150, 169, 174, 178, 187, 211, 224, 226, 231, 231, 234, 254, 258], "frequencies_at_zone_boundary_cm-1": {"q = (0, 0, 1/2)": [25, 25, 29, 29, 49, 49, 51, 51, 68, 68, 73, 73, 88, 88, 102, 102, 119, 119, 134, 134, 138, 138, 151, 151, 177, 177, 181, 181, 215, 215, 233, 233, 234, 234, 256, 256], "q = (1, 0, 0) ≡ (0, 1, 0)": [28, 34, 38, 38, 40, 42, 48, 56, 57, 62, 67, 71, 89, 90, 94, 100, 117, 131, 136, 138, 140, 147, 148, 152, 171, 180, 184, 190, 210, 223, 226, 230, 231, 236, 258, 261], "q = (1, 0, 1/2) ≡ (0, 1, 1/2)": [29, 29, 38, 38, 47, 47, 51, 51, 69, 69, 73, 73, 83, 83, 100, 100, 120, 120, 134, 134, 138, 138, 151, 151, 179, 179, 187, 187, 210, 210, 233, 233, 236, 236, 257, 257], "q = (1/2, 1/2, 0)": [37, 39, 43, 47, 59, 60, 78, 81, 84, 88, 88, 95, 100, 111, 120, 129, 129, 131, 136, 141, 153, 157, 158, 161, 165, 169, 183, 187, 208, 210, 222, 224, 226, 227, 242, 250], "q = (1/2, 1/2, 1/2)": [38, 38, 48, 48, 70, 70, 72, 72, 84, 84, 90, 90, 106, 106, 130, 130, 131, 131, 136, 136, 153, 153, 160, 160, 167, 167, 184, 184, 204, 204, 223, 223, 230, 230, 246, 246]}, "dispersion_cm-1": {"(ζ, 0, 0)": {"ζ = 0": [0, 0, 0, 43, 43, 44, 50, 52, 54, 69, 74, 75, 88, 94, 97, 105, 118, 134, 134, 137, 139, 147, 150, 150, 169, 174, 178, 187, 211, 224, 226, 231, 231, 234, 254, 258], "ζ = 1/2*": [37, 39, 43, 47, 58, 60, 79, 81, 84, 84, 93, 93, 99, 111, 120, 129, 129, 131, 135, 141, 153, 155, 158, 162, 164, 169, 184, 187, 208, 210, 222, 224, 226, 227, 242, 250], "ζ = 1": [28, 34, 38, 38, 40, 42, 48, 56, 57, 62, 67, 71, 89, 90, 94, 100, 117, 131, 136, 138, 140, 147, 148, 152, 171, 180, 184, 190, 210, 223, 226, 230, 231, 236, 258, 261]}, "(0, ζ, 0)": {"ζ = 0": [0, 0, 0, 43, 43, 44, 50, 52, 54, 69, 74, 75, 88, 94, 97, 105, 118, 134, 134, 137, 139, 147, 150, 150, 169, 174, 178, 187, 211, 224, 226, 231, 231, 234, 254, 258], "ζ = 1/2*": [18, 22, 31, 40, 42, 42, 47, 51, 55, 68, 72, 73, 88, 94, 94, 102, 118, 132, 135, 137, 139, 147, 149, 151, 171, 177, 181, 189, 210, 224, 226, 231, 231, 235, 257, 258], "ζ = 1": [28, 34, 38, 38, 40, 42, 48, 56, 57, 62, 67, 71, 89, 90, 94, 100, 117, 131, 136, 138, 140, 147, 148, 152, 171, 180, 184, 190, 210, 223, 226, 230, 231, 236, 258, 261]}, "(0, 0, ζ)": {"ζ = 0": [0, 0, 0, 43, 43, 44, 50, 52, 54, 69, 74, 75, 88, 94, 97, 105, 118, 134, 134, 137, 139, 147, 150, 150, 169, 174, 178, 187, 211, 224, 226, 231, 231, 234, 254, 258], "ζ = 1/4*": [12, 15, 34, 39, 40, 45, 51, 52, 52, 71, 74, 75, 88, 91, 104, 105, 112, 134, 134, 136, 137, 138, 151, 151, 174, 175, 178, 186, 212, 220, 229, 232, 234, 234, 254, 258], "ζ = 1/2": [25, 25, 29, 29, 49, 49, 51, 51, 68, 68, 73, 73, 88, 88, 102, 102, 119, 119, 134, 134, 138, 138, 151, 151, 177, 177, 181, 181, 215, 215, 233, 233, 234, 234, 256, 256]}}, "density_of_states": {"bin_width_cm-1": 20, "percent_of_modes": [0, 6, 10, 10, 9, 8, 11, 11, 7, 5, 5, 11, 6, 0]}, "mean_frequency_cm-1": 134, "mean_frequency_by_element_cm-1": {"Au": 73, "Cr": 194, "Sn": 95, "Se": 146}, "debye_temperature_of_the_mean_frequency_K": 256, "widest_gap_cm-1": 12, "branch_groups": [{"branches": 28, "range_cm-1": [0, 191], "kinetic_energy_percent": {"Se": 50, "Sn": 21, "Au": 20}}, {"branches": 8, "range_cm-1": [203, 261], "kinetic_energy_percent": {"Se": 51, "Cr": 42}}], "zero_point_energy_meV_per_atom": 24.8, "vibrational_free_energy_meV_per_atom": {"50 K": 24, "100 K": 17, "200 K": -8, "298 K": -44, "600 K": -200, "1000 K": -467}, "vibrational_entropy_J_per_K_mol_atoms": {"50 K": 6.7, "100 K": 16.6, "200 K": 31.0, "298 K": 40.4, "600 K": 57.4, "1000 K": 70.1}, "isochoric_heat_capacity_J_per_K_mol_atoms": {"50 K": 10.3, "100 K": 18.1, "200 K": 22.8, "298 K": 23.9, "600 K": 24.7, "1000 K": 24.8}, "isochoric_specific_heat_at_298_K_J_per_g_K": 0.237, "mean_on_site_force_constant_N_per_m": {"Au": 96, "Cr": 127, "Sn": 78, "Se": 113}, "rms_displacement_along_one_axis_at_298_K_Å": {"Au": 0.127, "Cr": 0.099, "Sn": 0.127, "Se": 0.101}, "rms_displacement_along_one_axis_at_0_K_Å": {"Au": 0.04, "Cr": 0.046, "Sn": 0.044, "Se": 0.043}, "rms_displacement_by_axis_at_298_K_Å": {"Au": {"a": 0.154, "b": 0.127, "c": 0.092}, "Cr": {"a": 0.091, "b": 0.111, "c": 0.093}, "Sn": {"a": 0.108, "b": 0.127, "c": 0.143}, "Se": {"a": 0.098, "b": 0.116, "c": 0.087}}}, "structure": {"cell": {"a": 3.833, "b": 14.097, "c": 10.311}, "sites": [["Au", "4c", 0, 0.3368, 0.25], ["Cr", "4a", 0, 0, 0], ["Sn", "4c", 0, 0.6854, 0.25], ["Se", "4c", 0, 0.0432, 0.25], ["Se", "8f", 0, 0.3795, 0.0185]], "relaxed_in": "r²SCAN", "starting_structure": "a calculated one from the Open Quantum Materials Database"}, "ground_state": {"method": "r²SCAN", "program": "dft", "energy_above_hull_meV_per_atom": 43, "magnetic_order": "ferromagnetic"}, "notes_on_the_results": {"notes": ["The zone's boundary is listed only where a wave doubles the cell. The softest mode there has 41% of its kinetic energy on Au, 34% on Se and 17% on Sn, and moves the atoms mostly along b. Au moves furthest.", "It's calculated as a metal, without LO–TO splitting, so if the real crystal has a gap, the top of each band of modes may be too low.", "The forces are those of its calculated ferromagnetic order at 0 K."]}, "run_times": {"this_property": ["r²SCAN single point, 62 runs (spin-polarised): from 32 s (12 atoms, 320 k-points) to 6.3 min (24 atoms, 432 k-points) on 16 vCPUs, summing to 3.0 h.", "phonopy, phonon spectrum and thermal properties from given force constants (12 atoms): 1 s on 4 vCPUs (AMD EPYC).", "phonopy, phonon density of states from given force constants (12 atoms): 1 s on 4 vCPUs (AMD EPYC).", "phonopy, phonon dispersion from given force constants (12 atoms): 1 s on 4 vCPUs (AMD EPYC).", "Together these used 48 vCPU-hours."]}}